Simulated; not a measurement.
{"material": "amorphous C₇₈B₉Si₈N₅ at 3.133 g/cm³", "family": "covalent amorphous films", "design": {"base": "C", "second": "Si", "second_percent": 8, "third": "N", "third_percent": 5, "fourth": "B", "fourth_percent": 9, "packing": 98}, "nominal_atomic_percent": {"B": 9.0, "C": 78.0, "N": 5.0, "Si": 8.0}, "method": "One cell of this glass, which learned potentials quenched from the melt and DFT then relaxed. One cell's values scatter about the glass's. Springs hindered gas molecules from forming while it was hot, and where there is Si they also hinder any O from bonding to C or H. The density is an input. So fast a quench leaves far more dangling bonds than a real film has, and the composition may really crystallise or unmix. VASP then calculated the cells in r²SCAN+rVV10 at one k-point, without spin. A cell counts as relaxed if no force is over 0.15 eV/Å. A learned potential proposes how the ions follow a strain or a field, and directions in which it slides are pinned. That can leave one cell's modulus a fifth too high. The moduli are Voigt's averages, an upper bound. Neighbours are counted within 0.4 Å of the sum of their covalent radii but not across four-membered rings, and their means are over the atoms other than hydrogen. The mean bond length averages each kind of bond's median, and leaves out bonds to hydrogen. The formation energy is from the elements' crystals and molecules, whose runs had their own cutoff and k-meshes, with no correction. The electrons' responses are plain r²SCAN's. The spectrum is of independent electrons on a finer mesh, with the empty bands raised by HSE06's shift. The index is at 633 nm, from ε∞ in a finite field, with that spectrum's dispersion. A defect's absorption can pull a cell's index below √ε∞.", "check_against_measurements": {"summary": "Against measurements on deposited films, at their measured densities, this method's mean error, and its root-mean-square error in a change, were: Young's modulus 15% high and 31% (9 cases, and 4 with no value); index 31% high and 76% (10 cases, and 7 with no value); dielectric constant κ 4% low and 23% (13 cases, and 1 with no value). Over amorphous materials of all sorts, they were 1% high and 2% for 50 bond lengths, and 1% high and 13% for 53 coordination numbers. The index did no better than predicting no change. No formation energy or thermal conductivity was compared.", "properties": {"Young's modulus": {"bar": "missed, with an error in a change of 31%, against a bar of 22% and 143% for predicting no change", "least_change_taken_as_resolved": "37%"}, "dielectric constant κ": {"bar": "missed, with an error in a change of 23%, against a bar of 15% and 40% for predicting no change", "least_change_taken_as_resolved": "27%"}, "mean bond length": {"bar": "missed, with an error in a change of 2.7% among films, against a bar of 2% and 22% for predicting no change", "least_change_taken_as_resolved": "4%"}, "mean coordination number": {"bar": "missed, with an error in a change of 13% (15% among films), against a bar of 10% and 69% for predicting no change", "least_change_taken_as_resolved": "17%"}}, "failed": {"refractive index": "an error in a change of 76%, against a bar of 3.5% and 18% for predicting no change"}}, "atoms_in_the_cell": {"B": 9, "C": 78, "N": 5, "Si": 8}, "density_g_per_cm3": 3.133, "youngs_modulus_gpa": 554.954, "mean_coordination": 3.8, "mean_bond_length_angstrom": 1.606, "formation_energy_ev_per_atom": 0.438, "pressure_gpa": 4.879, "refractive_index": 3.027, "bulk_modulus_gpa": 293.459, "shear_modulus_gpa": 234.193, "electronic_dielectric_constant": 8.375, "hse06_gap_between_levels_at_gamma_ev": 1.436, "failures": ["It gave no ions' response. The learned potential, which proposes the ions' moves, kept sliding into other minima."], "structure_from_the_learned_potential": {"cubic_cell_side_angstrom": 8.897, "positions_angstrom": {"B": [[1.911, 4.122, 5.535], [1.268, 5.056, 1.02], [7.604, 6.754, 6.968], [2.615, 3.504, 7.852], [8.016, 3.138, 5.131], [4.069, 7.462, 6.037], [5.405, 2.748, 2.442], [4.002, 8.584, 0.884], [7.454, 7.651, 4.743]], "C": [[2.546, 6.81, 1.806], [0.132, 2.57, 7.428], [6.335, 7.958, 7.21], [7.915, 0.631, 6.398], [6.452, 4.088, 7.161], [7.015, 8.444, 8.503], [3.898, 4.595, 1.459], [2.433, 0.216, 2.771], [4.211, 3.741, 0.257], [1.674, 7.118, 5.256], [3.4, 4.185, 2.822], [6.204, 8.639, 4.847], [0.501, 6.284, 0.215], [7.857, 6.015, 8.616], [3.434, 8.024, 2.207], [6.314, 3.936, 1.796], [7.999, 1.323, 3.281], [7.947, 2.169, 6.523], [6.365, 2.236, 8.721], [0.104, 7.506, 7.132], [8.449, 1.563, 1.829], [8.37, 8.757, 7.784], [3.311, 5.376, 3.706], [0.217, 8.147, 2.023], [3.376, 5.826, 8.385], [0.281, 0.659, 4.081], [4.721, 8.233, 4.639], [8.653, 8.738, 5.255], [3.347, 0.022, 6.34], [7.445, 2.684, 3.758], [4.568, 4.509, 5.59], [2.54, 3.136, 3.093], [1.468, 1.58, 4.578], [0.688, 3.688, 0.569], [1.519, 4.535, 7.17], [4.978, 4.422, 6.968], [6.432, 0.28, 6.23], [0.573, 0.431, 8.681], [3.15, 5.085, 5.198], [1.04, 8.486, 3.227], [0.141, 0.48, 1.209], [3.994, 4.493, 8.022], [1.594, 7.258, 3.949], [8.352, 3.043, 1.392], [6.927, 6.962, 0.499], [4.723, 7.812, 3.153], [2.851, 5.603, 0.893], [4.591, 1.813, 1.494], [0.192, 3.971, 7.973], [6.467, 0.699, 3.603], [6.576, 2.515, 7.22], [3.723, 0.465, 4.947], [5.887, 8.687, 2.513], [5.063, 7.284, 7.249], [2.676, 0.777, 4.104], [0.839, 1.804, 8.36], [0.923, 5.653, 2.484], [5.365, 5.261, 1.651], [0.876, 8.066, 6.007], [6.397, 0.764, 0.253], [5.57, 6.343, 0.56], [2.786, 6.394, 5.955], [1.751, 2.648, 0.24], [2.18, 6.213, 3.119], [1.812, 3.035, 4.305], [4.653, 6.629, 8.437], [5.608, 1.554, 6.56], [4.792, 2.426, 0.146], [1.213, 6.987, 8.012], [7.634, 3.76, 2.63], [1.928, 8.897, 6.763], [5.362, 0.478, 1.267], [0.881, 6.902, 1.521], [1.847, 8.495, 8.24], [7.102, 3.414, 0.55], [5.967, 2.171, 3.748], [2.212, 6.013, 7.357], [7.538, 4.473, 8.344]], "N": [[5.625, 5.119, 4.804], [3.071, 2.467, 6.871], [7.407, 6.617, 3.635], [3.111, 0.16, 8.796], [8.437, 4.53, 5.085]], "Si": [[1.631, 1.748, 6.386], [4.079, 1.221, 7.615], [4.674, 2.372, 5.189], [7.348, 7.585, 2.178], [8.415, 5.174, 3.469], [2.665, 1.834, 1.733], [5.087, 5.994, 3.401], [7.042, 5.256, 5.833]]}}, "structure_relaxed_by_dft": {"cubic_cell_side_angstrom": 8.897, "positions_angstrom": {"B": [[1.992, 4.125, 5.528], [1.294, 5.029, 0.999], [7.648, 6.682, 7.038], [2.637, 3.5, 7.786], [7.981, 3.109, 5.147], [4.056, 7.464, 6.01], [5.183, 2.921, 2.566], [3.963, 8.677, 0.928], [7.457, 7.7, 4.69]], "C": [[2.55, 6.81, 1.784], [0.134, 2.576, 7.419], [6.288, 7.987, 7.228], [7.918, 0.61, 6.412], [6.467, 4.052, 7.158], [7.015, 8.414, 8.521], [3.896, 4.602, 1.427], [2.413, 0.198, 2.785], [4.216, 3.733, 0.237], [1.67, 7.116, 5.239], [3.6, 4.074, 2.824], [6.203, 8.646, 4.841], [0.508, 6.256, 0.213], [7.871, 5.99, 8.611], [3.438, 8.037, 2.221], [6.292, 3.951, 1.812], [7.955, 1.328, 3.285], [7.943, 2.146, 6.524], [6.365, 2.242, 8.742], [0.102, 7.485, 7.134], [8.421, 1.569, 1.837], [8.361, 8.738, 7.786], [3.36, 5.354, 3.683], [0.206, 8.15, 2.004], [3.371, 5.808, 8.361], [0.258, 0.65, 4.075], [4.726, 8.234, 4.628], [8.643, 8.728, 5.259], [3.341, 0.011, 6.356], [7.408, 2.692, 3.772], [4.623, 4.767, 5.652], [2.565, 3.116, 3.088], [1.428, 1.584, 4.55], [0.7, 3.66, 0.557], [1.543, 4.542, 7.126], [4.992, 4.399, 6.939], [6.443, 0.258, 6.243], [0.565, 0.421, 8.675], [3.211, 5.112, 5.193], [1.015, 8.477, 3.22], [0.114, 0.491, 1.199], [3.991, 4.471, 7.993], [1.589, 7.229, 3.929], [8.347, 3.041, 1.406], [6.922, 6.968, 0.474], [4.72, 7.829, 3.146], [2.854, 5.579, 0.878], [4.578, 1.828, 1.524], [0.193, 3.957, 7.967], [6.451, 0.727, 3.603], [6.586, 2.487, 7.238], [3.727, 0.488, 4.95], [5.883, 8.701, 2.531], [5.037, 7.323, 7.252], [2.661, 0.793, 4.1], [0.854, 1.789, 8.327], [0.943, 5.627, 2.466], [5.362, 5.256, 1.586], [0.865, 8.054, 5.998], [6.418, 0.748, 0.313], [5.575, 6.331, 0.527], [2.789, 6.415, 5.944], [1.782, 2.625, 0.21], [2.211, 6.174, 3.096], [1.819, 3.055, 4.266], [4.631, 6.639, 8.43], [5.635, 1.489, 6.638], [4.801, 2.407, 0.163], [1.227, 6.982, 8.011], [7.608, 3.768, 2.642], [1.91, 8.895, 6.762], [5.383, 0.523, 1.312], [0.886, 6.91, 1.514], [1.827, 8.482, 8.243], [7.092, 3.4, 0.575], [5.904, 2.217, 3.79], [2.226, 6.017, 7.342], [7.529, 4.446, 8.351]], "N": [[5.645, 5.23, 4.833], [3.101, 2.465, 6.766], [7.424, 6.625, 3.639], [3.09, 0.146, 8.798], [8.43, 4.496, 5.1]], "Si": [[1.61, 1.738, 6.354], [4.055, 1.195, 7.622], [4.686, 2.198, 5.279], [7.341, 7.574, 2.181], [8.441, 5.163, 3.479], [2.655, 1.815, 1.726], [5.077, 6.016, 3.372], [7.09, 5.235, 5.859]]}}, "run_times": ["melt and quenches on learned NEPs in LAMMPS, and an anneal on PET-MAD-S 1.6, 6 runs (100 atoms): 3,282 to 3,587 s each on 4 vCPUs (Intel Xeon).", "r²SCAN+rVV10 relaxation in VASP, 6 runs (100 atoms): 257 to 851 s each on 16 vCPUs (AMD EPYC, Intel Xeon).", "r²SCAN response to a field in VASP, 3 runs (100 atoms): 613 to 865 s each on 16 vCPUs (AMD EPYC, Intel Xeon).", "r²SCAN+rVV10 force constants in VASP, with no result, 2 runs: 248 to 267 s each on 16 vCPUs (Intel Xeon).", "r²SCAN+rVV10 elastic constants in VASP, 6 runs (100 atoms): 419 to 748 s each on 16 vCPUs (AMD EPYC, Intel Xeon).", "HSE06 levels in VASP, 4 runs (100 atoms): 64 to 80 s each on 16 vCPUs (AMD EPYC, Intel Xeon).", "r²SCAN optical spectrum in VASP, 4 runs (100 atoms): 165 to 298 s each on 16 vCPUs (AMD EPYC, Intel Xeon).", "r²SCAN+rVV10 force constants in VASP (100 atoms): 626 s on 16 vCPUs (AMD EPYC).", "r²SCAN response to a field in VASP, with no result: 36 s on 16 vCPUs (AMD EPYC)."]}